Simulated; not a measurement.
{"formula": "Sr2Ag4ZnGa3", "space_group": "P-4m2", "property": "relaxed structure and formation energy", "method": {"name": "r²SCAN", "program": "dft", "known_error": "On alloys and other crystals with few anions or none in our tests, it missed measured formation enthalpies by 0.05 eV per atom and volumes by 1.5% on average. Its competing phases and elements may have used any of our builds. Put on one zero, their energies agreed within 0.13 meV per atom in nine of ten, but about one magnetic run in fifty ended in another state."}, "notes": ["A learned potential took the relaxation's first steps, and DFT finished it. No distortion of lower symmetry was looked for, except any that an order of spins or orbitals brings, so the crystal may be unstable against one.", "The hull is built from a list of measured and predicted phases of these elements, in the same method. Most of those were relaxed by a learned potential and then loosely by DFT, which in a few left the potential's cell as it was.", "In our tests the cohesive energies of 22 transition metals missed by 0.4 eV per atom on average, and a compound carries its elements' errors in proportion.", "The states at the Fermi level are averaged over about 0.1 eV.", "A label such as Ag1 counts that element's sites, in the structure's order.", "The formation energy is relative to fcc Sr (ferromagnetic in r²SCAN, unlike the real metal; the moments lower that metal by about 8 meV per Sr atom), fcc Ag, hcp Zn and α-Ga.", "Our list of phases has no other structure of this formula, so none was compared."], "values": {"formation_energy_eV_per_atom": -0.286, "energy_above_hull_meV_per_atom": 57, "cohesive_energy_eV_per_atom": 2.79, "band_gap_eV": 0.0, "states_at_fermi_level_per_eV_per_atom": 0.53, "unenhanced_sommerfeld_coefficient_mJ_per_K2_per_mol_of_atoms": 1.25, "density_g_per_cm3": 6.71, "volume_Å3_per_atom": 21.81, "magnetic_order": "none", "dimensions_of_bonding": 3, "is_polar": false, "nearest_neighbours_Å": {"Ag–Ga": 2.62, "Ag–Zn": 2.64, "Sr–Ag": 3.44}, "neighbours": {"Sr": "8 Ag (4 at 3.44 and 4 at 3.51 Å), 6 Ga (4 at 3.45 and 2 at 3.50 Å) and 2 Zn at 3.50 Å", "Ag1 and Ag2": "4 Ga at 2.64 Å, 4 Ag at 3.19 Å and 4 Sr at 3.51 Å [distorted cuboctahedron]", "Ag3": "3 Ga (1 at 2.62 and 2 at 2.64 Å), 2 Zn at 2.64 Å and 4 Sr at 3.44 Å", "Zn": "4 Ag at 2.64 Å, 4 Ga at 3.19 Å and 4 Sr at 3.50 Å", "Ga1": "4 Ag at 2.64 Å, 4 Zn at 3.19 Å and 4 Sr at 3.50 Å", "Ga2": "5 Ag (1 at 2.62 and 4 at 2.64 Å) and 4 Sr at 3.45 Å"}, "lowest_mixture_of_other_formulas": [{"formula": "SrGa2", "space_group": "P6/mmm", "share_of_atoms": 0.45, "formation_energy_eV_per_atom": -0.602, "structure_is_from": "the Materials Project"}, {"formula": "SrAg9Zn3", "space_group": "C2/m", "share_of_atoms": 0.433, "formation_energy_eV_per_atom": -0.123, "structure_is_from": "Alexandria"}, {"formula": "SrAg5", "space_group": "P6/mmm", "share_of_atoms": 0.1, "formation_energy_eV_per_atom": -0.181, "structure_is_from": "the Materials Project"}, {"formula": "Ag", "share_of_atoms": 0.017}], "energy_above_that_mixture_meV_per_atom": 57}, "structure": {"cell": {"a": 4.505, "c": 10.743}, "sites": [["Sr", "2g", 0, 0.5, 0.251], ["Ag", "1a", 0, 0, 0], ["Ag", "1b", 0.5, 0.5, 0], ["Ag", "2g", 0, 0.5, 0.6288], ["Zn", "1c", 0.5, 0.5, 0.5], ["Ga", "1d", 0, 0, 0.5], ["Ga", "2g", 0, 0.5, 0.8722]], "relaxed_in": "r²SCAN", "before_relaxation": {"source": "a calculated one from the Alexandria database", "space_group": "P-4m2", "cell": {"a": 4.465, "c": 11.262}, "sites": [["Sr", "2g", 0, 0.5, 0.2491], ["Ag", "1a", 0, 0, 0], ["Ag", "1b", 0.5, 0.5, 0], ["Ag", "2g", 0, 0.5, 0.6341], ["Zn", "1c", 0.5, 0.5, 0.5], ["Ga", "1d", 0, 0, 0.5], ["Ga", "2g", 0, 0.5, 0.8683]]}}, "notes_on_the_results": {"notes": ["No lower state came from starting with parallel spins."]}, "run_times": {"relaxation_and_ground_state": ["The learned potential PET-MAD, first guess at the structure, which DFT may not use (10 atoms): 11 s on 4 vCPUs (AMD EPYC).", "r²SCAN single point, 5 runs (10 atoms): from 15 s (144 k-points, light settings) to 35 s (384 k-points) on 4 vCPUs (AMD EPYC), summing to 2.1 min.", "r²SCAN relaxation (10 atoms, 192 k-points, 4 steps): 13 s on 16 vCPUs (AMD EPYC).", "r²SCAN single point with band energies (10 atoms, 196 k-points, bands at 121 k-points): 15 s on 16 vCPUs (AMD EPYC).", "Together these used 17 vCPU-minutes."]}}